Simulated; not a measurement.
{"formula": "TiTa6Sn", "space_group": "Amm2", "property": "Bader charges", "method": {"name": "r²SCAN, with Bader's analysis of the density", "program": "our DFT code", "known_error": "In our tests on over 100 crystals, our DFT code's and VASP's mean charges of an element differed by 0.01 e in the median, and by about 0.3 e at most, in perchlorates, where our DFT code's match a calculation with all the electrons."}, "notes": ["Sites are numbered by element in the order of the structure's list, and are given only where an element's atoms differ by 0.05 e or more.", "A Bader charge is not an oxidation state: in a salt it's usually smaller, and in an alloy it also counts how the atoms share the space.", "Our own script averages the atoms' charges, and gives any maximum of the density on a bond between two like atoms of a non-metal or metalloid to those atoms.", "Electrons between the atoms, as in an electride, count as an atom's unless the density has a maximum there.", "The values leave out spin–orbit coupling."], "caution": "The crystal's structure or ground state is in some doubt; see the notes after the results.", "values": {"mean_charges_e": {"Ti": 1.01, "Ta": -0.01, "Sn": -0.92}, "charges_of_unlike_sites_e": {"Ta1": 0.15, "Ta2": -0.14, "Ta3": -0.01, "Ta4": -0.03}, "mean_basin_volumes_Å3": {"Ti": 11.6, "Ta": 18.6, "Sn": 23.0}}, "structure": {"cell": {"a": 3.424, "b": 9.25, "c": 9.235}, "sites": [["Ti", "2a", 0, 0, 0], ["Ta", "2a", 0, 0, 0.4849], ["Ta", "2b", 0.5, 0, 0.239], ["Ta", "4d", 0, 0.2424, 0.2409], ["Ta", "4e", 0.5, 0.2493, 0.4909], ["Sn", "2b", 0.5, 0, 0.7446]], "relaxed_in": "r²SCAN", "starting_structure": "a calculated one from the Alexandria database"}, "ground_state": {"method": "r²SCAN", "program": "our DFT code", "energy_above_hull_meV_per_atom": 75, "magnetic_order": "ferromagnetic", "kind_of_order_is_decided_in_this_method": false}, "notes_on_the_results": {"notes": ["The remaining notes are on the crystal's structure and ground state.", "The magnetic order is undecided, since the lowest states are too close to rank with confidence. DFT often gives a metal weak moments that the real one lacks, so this one's may not be real."]}, "run_times": {"this_property": ["Our DFT code, r²SCAN single point with Bader charges (8 atoms, 640 k-points, spin-polarised): 98 s on 16 vCPUs (Intel Xeon)."]}}